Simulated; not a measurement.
{"formula": "Na3CmCl6", "space_group": "R3", "property": "refractive index and optical absorption", "method": {"name": "r²SCAN+rVV10 by independent particles, moved to HSE06's gap, without excitons, local fields, phonons or spin–orbit coupling", "program": "dft", "known_error": "We have no test on magnets, and in our tests on 54 other crystals with direct gaps over 1.2 eV, it missed the refractive index measured below the gap by 3% on average."}, "notes": ["In a magnet one shift for all transitions is crude, and those within an ion's own shell, which colour many such crystals, are missing. If p, d or f levels of Cm form a band edge, spin–orbit coupling mixes them, which can brighten a weak or forbidden transition, though not one that parity forbids. r²SCAN+rVV10 misplaces the f levels of Cm, so the transitions from or to them are unreliable.", "Spin–orbit coupling, which is left out, narrows the band gap by an estimated 0.48 eV, and may move the onsets by as much.", "The onsets share the error of HSE06's gap. We have no test on such magnets, and in our tests on four magnetic dioxides of actinides HSE06 missed the measured gap by 0.3 eV on average.", "Coordinates of k are in the reciprocal axes of the conventional cell.", "The remaining notes are on the crystal's structure and ground state.", "Nearly all the compounds of Cm from which the hull is built are copies of like elements' compounds, so a missing competing phase is likelier than usual.", "The gap of a halide in r²SCAN+rVV10 is typically 25 to 35% too narrow, by our tests.", "With spin–orbit coupling a gap in r²SCAN+rVV10 is usually too narrow, so it needn't be nearer the real one than the gap without.", "r²SCAN+rVV10 can choose the wrong magnetic order, or give one to a crystal that really has none."], "caution": "The crystal's structure or ground state is in some doubt; see the notes after the results.", "values": {"refractive_index_at_long_wavelengths": 1.63, "electronic_permittivity": 2.67, "refractive_index_at_589_nm": 1.65, "birefringence_at_long_wavelengths": 0.004, "birefringence_at_589_nm": 0.004, "abbe_number": 50, "onset_of_direct_absorption_at_1_per_μm_eV": 6.58, "onset_above_band_gap_eV": 0.34, "onset_of_direct_absorption_at_10_per_μm_eV": 6.64, "direct_absorption_at_589_nm_per_μm": 0, "efficiency_of_an_ideal_solar_cell_0.5_μm_thick_by_direct_absorption_percent": 0.0}, "structure": {"cell": {"a": 6.941, "c": 18.695}, "sites": [["Na", "3a", 0, 0, 0], ["Na", "3a", 0, 0, 0.1994], ["Na", "3a", 0, 0, 0.4956], ["Cm", "3a", 0, 0, 0.6939], ["Cl", "9b", 0.0306, 0.351, 0.7659], ["Cl", "9b", 0.0316, 0.6663, 0.267]], "relaxed_in": "r²SCAN+rVV10", "starting_structure": "a guess, made by putting other elements into another crystal's structure, with its cell estimated from like compounds, by learned potentials and a fit to DFT's volumes"}, "ground_state": {"method": "r²SCAN+rVV10", "program": "dft", "energy_above_hull_meV_per_atom": 31, "magnetic_order": "ferromagnetic", "kind_of_order_is_decided_in_this_method": false}, "notes_on_the_results": {"notes": ["Every transition is moved up by 1.76 eV, which makes the least direct gap 6.47 eV, as in HSE06. The band gap in HSE06 is 6.23 eV, and without a phonon or the flip of a spin nothing is absorbed between the two.", "The transition across r²SCAN+rVV10's least direct gap, at a point near k = (0.61, −0.28, 0.06), is forbidden or nearly so: its Kane energy 2|p|²/m is under 0.01 eV. The first transition at that point whose mean Kane energy is 1 eV or more lies 0.97 eV higher.", "Up to 13 eV, the mean ε₂, smoothed by 0.1 eV, has peaks of 0.74 at 6.8 eV, 2.3 at 7.5 eV, 2.7 at 7.9 eV and 3.3 at 9.3 eV.", "The remaining notes are on the crystal's structure and ground state.", "The magnetic order is undecided, since the lowest states are too close to rank with confidence.", "The gap depends on the order: in r²SCAN+rVV10 and on the same k-points, another state, with opposed spins and no net moment, has a gap that is 0.08 eV wider."]}, "run_times": {"this_property": ["HSE06 single point with band energies (10 atoms, 25 k-points, bands at 5 k-points, spin-polarised): 3.0 min on 16 vCPUs (Intel Xeon).", "r²SCAN+rVV10 single point with independent-particle optics, 2 runs (10 atoms, 200 k-points, spin-polarised): 63 s (1 k-point for the optics, 39 empty bands) and 1.9 min (60 empty bands, k·p interpolation between the k-points) on 16 vCPUs.", "Together these used 96 vCPU-minutes."]}}